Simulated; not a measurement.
{"material": "amorphous Ni₄₄Au₃₁P₂₅", "nominal_atomic_percent": {"Au": 31.0, "Ni": 44.0, "P": 25.0}, "how_its_cells_were_made": "The learned potential PET-MAD-S 1.6 cooled 6 melts of about 100 atoms (starting temperature 1500 to 1700 K) at 17 to 19 K/ps, with its pressure corrected to DFT's, to 45% of their starting temperature, and then to 300 K in a few ps. VASP, in r²SCAN at one k-point, without spin, then relaxed each glass's atoms and volume at 0 K. So fast a quench leaves more disorder than a real glass has, and the composition may really crystallise or unmix.", "caution": "Some of these results are doubtful; see the notes after them.", "cells": 6, "density": {"method": "The volume that VASP's r²SCAN gave after the learned potential's quench.", "known_error": "Against 31 measured amorphous metals it was 3% high on average, and its root-mean-square error in a change was 9%.", "g_per_cm3": 11.3}, "resistivity": {"method": "Calculated by the Kubo–Greenwood formula, in r²SCAN without spin, by our plane-wave PAW DFT code, at 500 eV on a shifted 3×3×3 mesh. The formula's delta function is broadened to a half-width of 0.1 eV at 1/e of its height. The cells' conductivities are averaged over the axes and then over the cells. The structure is VASP's relaxed one, with no thermal motion, so the temperature enters only by the Fermi function. Spin–orbit coupling, localisation beyond the cell, and a real sample's impurities, voids and surfaces are left out.", "known_error": "It narrowly missed our bar on 93 measured amorphous metals with under 40% of Mn, Fe and Co. It was about 10% low on average, and the root-mean-square error of the logarithm was 26% (32% among films), against 53% for one constant. By a split made afterwards, the 71 that are based on transition metals give 21% against 28%, with 83% of clearly different pairs in the right order, where our bar is 85%. All ten that measure over 300 µΩ cm came out at 0.4 to 0.7 of that. Only one of the 93 held nitrogen, and none was a boride or phosphide of an early transition metal.", "numerical_tests": "In tests on other cells, a 4×4×4 mesh moved seven resistivities by −2 to +7%. In PBEsol, 200 atoms moved three glasses' by about 1%, and raised a better conductor's by 19%. Our own sum on VASP's matrix elements agreed within 3% in three cells, in r²SCAN and PBEsol.", "cautions": ["Some of these results are doubtful; see the notes after them."], "at_300_k_microohm_cm": 154.0, "its_standard_error_over_the_cells": 5.0, "by_cell_microohm_cm": {"1": 174.0, "2": 164.0, "3": 161.0, "4": 139.0, "5": 143.0, "6": 151.0}, "at_other_broadenings_microohm_cm": {"0.05 eV": 167.0, "0.2 eV": 149.0, "0.4 eV": 150.0}, "notes_on_the_results": {"cautions": ["In cells 1, 4 and 6, the program found no broadening at which the conductivity is level at 300 K.", "Among the checked alloys that were calculated at 100 to 200 µΩ cm, one constant did as well as this method (22%), so a small difference from another such alloy may not be real."]}}, "thermal_conductivity": {"method": "The electrons' part is from the same Kubo–Greenwood sums, in r²SCAN without spin, by our plane-wave PAW DFT code. The vibrations' part is by the harmonic theory of Allen and Feldman, in r²SCAN without spin, by our plane-wave PAW DFT code. That relaxed the atoms of cells 1 and 2 again, and found the force constants by perturbation theory, at 500 eV and Γ with the levels smeared by 0.2 eV. They were interpolated to 4×4×4 wavevectors, and the theory's delta function was given a standard deviation of 0.51 to 0.52 meV. The structure is frozen at every temperature. Anharmonicity and the long free paths of sound waves are left out.", "known_error": "It failed our check on 17 totals from laboratories, with a root-mean-square error of the logarithm of 44%, against 42% for a guess from one resistivity for all. Without one paper's three Fe–Sn films, whose values are indirect, those are 27 and 39%. By a split made afterwards, the seven non-magnetic ones, all bulk glasses of Zr or Pd, give 9 and 15%, but are too few to judge by. The electrons' part has the resistivity's error. In five non-magnetic glasses the vibrations' part was 0.4 to 0.8 of what the measured total leaves after the Wiedemann–Franz law. Only room temperature was compared.", "total_at_300_k_w_per_m_k": 5.12, "electrons_part_at_300_k_w_per_m_k": 4.73, "their_lorenz_number_v2_per_k2": 2.43e-08, "vibrations_part_at_300_k_w_per_m_k": 0.39, "total_by_temperature_w_per_m_k": {"100 K": 1.9, "150 K": 2.74, "200 K": 3.55, "250 K": 4.34, "300 K": 5.12, "400 K": 6.69, "500 K": 8.27, "600 K": 9.88}}, "thermopower": {"method": "The same Kubo–Greenwood sums, in r²SCAN without spin, by our plane-wave PAW DFT code.", "known_error": "It isn't converged in the mesh or the broadening, and halving or doubling that flipped its sign in about a third of 270 alloys. In three papers' nine glasses, eight of them based on Ca or Ga, its sign was right, and its root-mean-square error was 4 µV/K, against 6 for guessing zero. It didn't follow their changes with composition.", "at_300_k_microvolt_per_k": 0.2, "its_standard_error_over_the_cells": 3.0, "at_other_broadenings_microvolt_per_k": {"0.05 eV": 1.3, "0.2 eV": 0.5}}, "density_of_states": {"method": "Our sums over the same levels, in r²SCAN without spin, by our plane-wave PAW DFT code, each broadened by exp(−x²/s²) with s = 0.15 eV, and counting both spins.", "known_error": "It wasn't checked against measurements. A measured Sommerfeld coefficient is larger than the bare one, by the electrons' coupling to vibrations and spins.", "at_the_fermi_level_per_ev_and_atom": 0.42, "bare_sommerfeld_coefficient_mj_per_k2_and_mole_of_atoms": 0.99, "by_depth_below_the_fermi_level_per_ev_and_atom": {"0.5 eV": 0.55, "1 eV": 1.06, "1.5 eV": 1.74, "2 eV": 1.7, "2.5 eV": 1.44, "3 eV": 1.45, "3.5 eV": 1.4, "4 eV": 1.19, "4.5 eV": 1.15, "5 eV": 1.15, "5.5 eV": 1.14, "6 eV": 1.01, "6.5 eV": 0.7, "7 eV": 0.5, "7.5 eV": 0.43, "8 eV": 0.28}}, "thermodynamics": {"method": "Our harmonic sums over the modes of cells 1 and 2, in r²SCAN without spin, by our plane-wave PAW DFT code, at constant volume and with no part for electrons or spins.", "known_error": "They weren't checked against measurements. They leave out anharmonicity, expansion, the glass transition and the configurational entropy.", "heat_capacity_j_per_g_k": {"100 K": 0.161, "150 K": 0.201, "200 K": 0.223, "250 K": 0.236, "300 K": 0.243, "400 K": 0.252, "500 K": 0.256, "600 K": 0.258}, "vibrational_entropy_at_300_k_j_per_k_and_mole_of_atoms": 35.6, "zero_point_energy_mev_per_atom": 33.4}, "notes_on_the_results": {"caution": ["Some or all of this alloy's cells have partly unmixed, into domains about as wide as a cell. So the values can depend on the cell's size, and needn't be a uniform glass's."]}, "run_times": ["r²SCAN ground state and Kubo–Greenwood sums in our DFT code, 6 runs (100 atoms): 233 to 272 s each on 16 vCPUs (AMD EPYC).", "r²SCAN relaxation, perturbation theory and Allen–Feldman sums in our DFT code, 2 runs (100 atoms): 830 to 899 s each on 16 vCPUs (AMD EPYC)."]}